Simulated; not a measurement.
{"series": "vtms* → Si(CH3)2(CHCH2)* + CH3* (vtms is vinyltrimethylsilane, SiC5H12), on the clean faces of conductors", "what_changes": "the face", "about": "These values are gathered from the members' own records, and the series may have further members that aren't given here. A pair of members is compared in the methods that have both. The methods disagree on it if two put it in opposite orders, each by more than any stated margin, and it's otherwise too close to tell if one is within that margin. Signs are counted likewise. A percentage is null where the mean size is within the margin. Agreement between methods doesn't show that they're right.", "quantities": [{"quantity": "the reaction's energy, in eV", "methods_and_checks": ["Plane-wave PAW DFT. rev-vdW-DF2 made the structures and vibrations, from starts that learned potentials proposed, and r²SCAN+rVV10, optB88-vdW and RPBE are single points on those structures. optB88-vdW is close kin to rev-vdW-DF2, so their agreement shows little, and RPBE has no dispersion, so it binds large fragments too weakly. A star marks what is adsorbed. Each fragment is alone in its cell on a clean face, where a film that grows is crowded and rough. Energies are electronic, with no zero-point energy unless they say so. Against 9 binding energies of H, O and small molecules on Ru, Rh and Ir, derived from measurements, the mean absolute error was 0.33 eV (29% of the mean size) in rev-vdW-DF2, 0.49 (43%) in r²SCAN+rVV10, 0.33 (29%) in optB88-vdW and 0.29 (25%) in RPBE. In rev-vdW-DF2, all of them were too strong. RPBE's error is mostly that of NH₃ and two alkanes, which it binds too weakly or not at all. In rev-vdW-DF2, 7 differences between them of over 0.2 eV (0.61 on average) were 25% off, and 100% had the right sign. So rev-vdW-DF2 missed our pass mark (0.2 eV and 25%, with differences under 50% off and 85% right in sign). Trends between faces are barely tested. No measured case had a halogen, a precursor or a large ligand, or was on Mo or a compound."], "members": [{"member": "Cu(111)", "note": "vtms* is taken as it lands from the gas, with no full bond from its Si to the slab. A form with one may be much lower, and may be the one in which it lands on another face.", "rev-vdW-DF2": 0.35, "r²SCAN+rVV10": 0.13, "optB88-vdW": 0.47, "RPBE": 0.72}, {"member": "η₂-CuAl(001)", "note": "vtms* is taken as it lands from the gas, with no full bond from its Si to the slab. A form with one may be much lower, and may be the one in which it lands on another face.", "rev-vdW-DF2": -0.17, "r²SCAN+rVV10": -0.08, "optB88-vdW": -0.22, "RPBE": -0.03}, {"member": "θ-CuAl₂(001)", "note": "vtms* is taken as it lands from the gas, with no full bond from its Si to the slab. A form with one may be much lower, and may be the one in which it lands on another face.", "rev-vdW-DF2": 0.14, "r²SCAN+rVV10": 0.3, "optB88-vdW": 0.1, "RPBE": 0.2}, {"member": "θ-CuAl₂(101)", "note": "vtms* is taken as it lands from the gas, with no full bond from its Si to the slab. A form with one may be much lower, and may be the one in which it lands on another face.", "rev-vdW-DF2": 0.2, "r²SCAN+rVV10": 0.04, "optB88-vdW": 0.24, "RPBE": 0.37}], "agreement": {"margin": 0.05, "all methods but RPBE": {"on_each_member's_sign": {"agree": 3, "disagree": 0, "too_close_to_tell": 1}, "on_each_pair's_order": {"agree": 4, "disagree": 2}}, "all methods": {"on_each_member's_sign": {"agree": 2, "disagree": 0, "too_close_to_tell": 2}, "on_each_pair's_order": {"agree": 4, "disagree": 2}}, "r²SCAN+rVV10 against rev-vdW-DF2": {"on_each_member's_sign": {"agree": 3, "disagree": 0, "too_close_to_tell": 1}, "on_each_pair's_order": {"agree": 4, "disagree": 2}, "mean_difference": -0.0325, "mean_absolute_difference_as_percent_of_the_mean_size": 73.3, "mean_absolute_difference_in_changes_between_members_as_percent_of_their_mean_size": 85.8}, "optB88-vdW against rev-vdW-DF2": {"on_each_member's_sign": {"agree": 4, "disagree": 0}, "on_each_pair's_order": {"agree": 6, "disagree": 0}, "mean_difference": 0.0175, "mean_absolute_difference_as_percent_of_the_mean_size": 29.1, "mean_absolute_difference_in_changes_between_members_as_percent_of_their_mean_size": 36.4}, "RPBE against rev-vdW-DF2": {"on_each_member's_sign": {"agree": 3, "disagree": 0, "too_close_to_tell": 1}, "on_each_pair's_order": {"agree": 6, "disagree": 0}, "mean_difference": 0.185, "mean_absolute_difference_as_percent_of_the_mean_size": 86.0, "mean_absolute_difference_in_changes_between_members_as_percent_of_their_mean_size": 59.3}}}, {"quantity": "the barrier, as the rise from the reactants to the highest of them, the top and the products, in eV", "methods_and_checks": ["Plane-wave PAW DFT. rev-vdW-DF2 made the structures and vibrations, from starts that learned potentials proposed, and r²SCAN+rVV10, optB88-vdW and RPBE are single points on those structures. optB88-vdW is close kin to rev-vdW-DF2, so their agreement shows little, and RPBE has no dispersion, so it binds large fragments too weakly. A star marks what is adsorbed. Each fragment is alone in its cell on a clean face, where a film that grows is crowded and rough. Energies are electronic, with no zero-point energy unless they say so. Against 15 barriers of small molecules on Ru, Rh, Ir and NiAl, derived from measurements (three are those of functionals that match molecular beams, one of them RPBE), the mean absolute error was 0.41 eV (46% of the mean size) in rev-vdW-DF2, 0.50 (55%) in r²SCAN+rVV10, 0.35 (39%) in optB88-vdW and 0.16 (18%) in RPBE. On average rev-vdW-DF2 put the 7 from the gas 0.56 eV (77%) too low, the 5 splittings on the surface 0.29 eV (31%) too low and the 3 recombinations 0.28 eV (22%) too high. In rev-vdW-DF2, 29 differences between them of over 0.2 eV (0.87 on average) were 58% off, and 86% had the right sign. So rev-vdW-DF2 missed our pass mark (0.2 eV and 25%, with differences under 50% off and 85% right in sign). RPBE met it. Trends between faces are barely tested. No measured case had a halogen, a precursor or a large ligand, or was on Mo or a silicide."], "members": [{"member": "Cu(111)", "note": "vtms* is taken as it lands from the gas, with no full bond from its Si to the slab. A form with one may be much lower, and may be the one in which it lands on another face.", "rev-vdW-DF2": 1.42, "r²SCAN+rVV10": 1.32, "optB88-vdW": 1.54, "RPBE": 1.84}, {"member": "η₂-CuAl(001)", "note": "vtms* is taken as it lands from the gas, with no full bond from its Si to the slab. A form with one may be much lower, and may be the one in which it lands on another face.", "rev-vdW-DF2": 1.59, "r²SCAN+rVV10": 1.64, "optB88-vdW": 1.62, "RPBE": 1.78}, {"member": "θ-CuAl₂(001)", "note": "vtms* is taken as it lands from the gas, with no full bond from its Si to the slab. A form with one may be much lower, and may be the one in which it lands on another face.", "rev-vdW-DF2": 1.68, "r²SCAN+rVV10": 1.94, "optB88-vdW": 1.69, "RPBE": 1.74}, {"member": "θ-CuAl₂(101)", "note": "vtms* is taken as it lands from the gas, with no full bond from its Si to the slab. A form with one may be much lower, and may be the one in which it lands on another face.", "rev-vdW-DF2": 1.44, "r²SCAN+rVV10": 1.28, "optB88-vdW": 1.55, "RPBE": 1.65}], "agreement": {"margin": 0.05, "all methods but RPBE": {"on_each_member's_sign": {"agree": 4, "disagree": 0}, "on_each_pair's_order": {"agree": 5, "disagree": 0, "too_close_to_tell": 1}}, "all methods": {"on_each_member's_sign": {"agree": 4, "disagree": 0}, "on_each_pair's_order": {"agree": 2, "disagree": 2, "too_close_to_tell": 2}}, "r²SCAN+rVV10 against rev-vdW-DF2": {"on_each_member's_sign": {"agree": 4, "disagree": 0}, "on_each_pair's_order": {"agree": 5, "disagree": 0, "too_close_to_tell": 1}, "mean_difference": 0.0125, "mean_absolute_difference_as_percent_of_the_mean_size": 9.3, "mean_absolute_difference_in_changes_between_members_as_percent_of_their_mean_size": 151.6}, "optB88-vdW against rev-vdW-DF2": {"on_each_member's_sign": {"agree": 4, "disagree": 0}, "on_each_pair's_order": {"agree": 5, "disagree": 0, "too_close_to_tell": 1}, "mean_difference": 0.0675, "mean_absolute_difference_as_percent_of_the_mean_size": 4.4, "mean_absolute_difference_in_changes_between_members_as_percent_of_their_mean_size": 44.1}, "RPBE against rev-vdW-DF2": {"on_each_member's_sign": {"agree": 4, "disagree": 0}, "on_each_pair's_order": {"agree": 2, "disagree": 2, "too_close_to_tell": 2}, "mean_difference": 0.22, "mean_absolute_difference_as_percent_of_the_mean_size": 14.4, "mean_absolute_difference_in_changes_between_members_as_percent_of_their_mean_size": 118.3}}}]}